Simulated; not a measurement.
{"formula": "InCrS3", "space_group": "P2_1/m", "property": "magnetic ground state among collinear orders", "method": {"name": "r²SCAN+rVV10", "program": "dft", "known_error": "On insulators without a U in our tests, it told rightly whether a magnet has a net moment or is an antiferromagnet in 124 of 135, missed measured ordered moments by 0.4 μB on average, and gave an order to 9 of 22 that really have none. Its competing phases and elements may have used any of our builds. Put on one zero, their energies agreed within 0.13 meV per atom in nine of ten, but about one magnetic run in fifty ended in another state."}, "notes": ["The moments are spins alone, and a site's is that within a sphere whose radius is about 0.4 of its atom's shortest bond.", "A label such as S1 counts that element's sites, in the structure's order.", "Without a U, the gap in r²SCAN+rVV10 of a compound with moments on an open d shell can be several times too narrow."], "caution": "Some of these results are doubtful; see the notes after them.", "structure": {"cell": {"a": 6.442, "b": 3.627, "c": 8.591, "beta": 90.7}, "sites": [["In", "2e", 0.0959, 0.25, 0.2317], ["Cr", "2e", 0.4165, 0.25, 0.8382], ["S", "2e", 0.1208, 0.25, 0.6659], ["S", "2e", 0.4585, 0.25, 0.3177], ["S", "2e", 0.7327, 0.25, -0.0015]], "relaxed_in": "r²SCAN+rVV10", "starting_structure": "a calculated one from the Alexandria database"}, "values": {"magnetic_order": "antiferromagnetic", "kind_of_order_is_decided_in_this_method": true, "net_moment_μB_per_formula_unit": 0.0, "site_moments_μB": {"Cr": [2.74, -2.74], "S1": [0.04, -0.04], "S2": [0.08, -0.08]}, "list_of_orders": [{"order": "the ground state's order (spins opposed in all of the Cr–Cr pairs at 3.56 Å, none at 6.15 Å and none at 6.33 Å)", "energy_meV_per_magnetic_atom": -10.1}, {"order": "spins opposed in none of the Cr–Cr pairs at 3.56 Å, none at 6.15 Å and all at 6.33 Å", "energy_meV_per_magnetic_atom": -8.9}, {"order": "spins opposed in all of the Cr–Cr pairs at 3.56 Å, all at 6.15 Å and none at 6.33 Å", "energy_meV_per_magnetic_atom": -8.8}, {"order": "spins opposed in none of the Cr–Cr pairs at 3.56 Å, all at 6.15 Å and all at 6.33 Å", "energy_meV_per_magnetic_atom": -7.3}, {"order": "parallel spins", "energy_meV_per_magnetic_atom": 0}]}, "ground_state": {"method": "r²SCAN+rVV10", "program": "dft", "energy_above_hull_meV_per_atom": 71}, "notes_on_the_results": {"notes": ["By their coarse meshes of k-points, the list's energies can be several meV off.", "The crystal's relaxation moved far from the starting structure.", "Spins are opposed in all of the Cr–Cr pairs at 3.48 Å and in none at 3.63 Å. The spins form (101) layers 2.6 Å apart, two up and two down.", "This is the lowest state found from 16 collinear starts. The list's distances and energies, per Cr, are from rougher runs with fewer k-points, on the structure relaxed from parallel spins. With the two compared states relaxed and with the full k-points, this state lies 17.6 meV per Cr below parallel spins. The list leaves out further states, from −0.2 up."]}}